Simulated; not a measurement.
{"formula": "Y3MgAg2", "space_group": "P4/mmm", "property": "relaxed structure and formation energy", "method": {"name": "r²SCAN", "program": "dft", "known_error": "On alloys and other crystals with few anions or none in our tests, it missed measured formation enthalpies by 0.05 eV per atom and volumes by 1.5% on average. Its competing phases and elements may have used any of our builds. Put on one zero, their energies agreed within 0.13 meV per atom in nine of ten, but about one magnetic run in fifty ended in another state."}, "notes": ["A learned potential took the relaxation's first steps, and DFT finished it. No distortion of lower symmetry was looked for, except any that an order of spins or orbitals brings, so the crystal may be unstable against one.", "The hull is built from a list of measured and predicted phases of these elements, in the same method. Most of those were relaxed by a learned potential and then loosely by DFT, which in a few left the potential's cell as it was.", "In our tests the cohesive energies of 22 transition metals missed by 0.4 eV per atom on average, and a compound carries its elements' errors in proportion.", "The states at the Fermi level are averaged over about 0.1 eV.", "A label such as Y1 counts that element's sites, in the structure's order.", "The formation energy is relative to hcp Y (ferromagnetic in r²SCAN, unlike the real metal; the moments lower that metal by about 40 meV per Y atom), hcp Mg and fcc Ag.", "Our list of phases has no other structure of this formula, so none was compared."], "structure": {"cell": {"a": 3.652, "c": 11.309}, "sites": [["Y", "1a", 0, 0, 0], ["Y", "2g", 0, 0, 0.3173], ["Mg", "1d", 0.5, 0.5, 0.5], ["Ag", "2h", 0.5, 0.5, 0.165]], "relaxed_in": "r²SCAN", "before_relaxation": {"source": "a calculated one from the Alexandria database", "space_group": "P4/mmm", "cell": {"a": 3.682, "c": 11.146}, "sites": [["Y", "1a", 0, 0, 0], ["Y", "2g", 0, 0, 0.3247], ["Mg", "1d", 0.5, 0.5, 0.5], ["Ag", "2h", 0.5, 0.5, 0.1667]]}}, "values": {"formation_energy_eV_per_atom": -0.244, "energy_above_hull_meV_per_atom": 9, "cohesive_energy_eV_per_atom": 3.55, "band_gap_eV": 0.0, "states_at_fermi_level_per_eV_per_atom": 0.77, "unenhanced_sommerfeld_coefficient_mJ_per_K2_per_mol_of_atoms": 1.82, "density_g_per_cm3": 5.58, "volume_Å3_per_atom": 25.14, "magnetic_order": "none", "dimensions_of_bonding": 3, "is_polar": false, "nearest_neighbours_Å": {"Y–Ag": 3.1, "Y–Mg": 3.31}, "neighbours": {"Y1": "8 Ag at 3.19 Å and 6 Y (2 at 3.59 and 4 at 3.65 Å)", "Y2": "4 Ag at 3.10 Å, 4 Mg at 3.31 Å and 5 Y (1 at 3.59 and 4 at 3.65 Å)", "Mg": "8 Y at 3.31 Å and 4 Mg at 3.65 Å", "Ag": "8 Y (4 at 3.10 and 4 at 3.19 Å) and 5 Ag (4 at 3.65 and 1 at 3.73 Å)"}, "shortest_distances_of_other_pairs_Å": {"Mg–Ag": 3.79}, "lowest_mixture_of_other_formulas": [{"formula": "YAg", "space_group": "Pm-3m", "share_of_atoms": 0.667, "formation_energy_eV_per_atom": -0.323, "structure_is_from": "the Materials Project"}, {"formula": "YMg", "space_group": "Pm-3m", "share_of_atoms": 0.333, "formation_energy_eV_per_atom": -0.112, "structure_is_from": "the Materials Project"}], "energy_above_that_mixture_meV_per_atom": 9}, "notes_on_the_results": {"notes": ["The relaxed crystal is itself among the listed phases, one from Alexandria.", "No lower state came from starting with parallel or opposed spins."]}, "run_times": {"relaxation_and_ground_state": ["The learned potential PET-MAD, first guess at the structure, which DFT may not use (6 atoms): 13 s on 4 vCPUs (AMD EPYC).", "r²SCAN single point, 13 runs: from 6 s (6 atoms, 196 k-points, light settings) to 36 s (12 atoms, 98 k-points, spin-polarised, light settings) on 4 vCPUs (AMD EPYC), summing to 3.3 min.", "r²SCAN relaxation (6 atoms, 256 k-points, 4 steps): 15 s on 4 vCPUs (AMD EPYC).", "r²SCAN relaxation (6 atoms, 588 k-points, 4 steps): 11 s on 16 vCPUs (AMD EPYC).", "r²SCAN single point with band energies (6 atoms, 288 k-points, bands at 149 k-points): 14 s on 4 vCPUs (AMD EPYC).", "Together these used 19 vCPU-minutes."]}}